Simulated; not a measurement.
{"step": "Sc(C2H4)I2* → ScI2* + C2H4*", "face": "Al₃Sc(111)", "about": "Part of a network of reactions for the thermal atomic layer deposition of Al3Sc on itself. The slab was cut from the crystal at rev-vdW-DF2's lattice (a = 4.094 Å), and is 7.3 Å thick, with its lowest 50% of atoms held and Al and Sc outermost. In rev-vdW-DF2 it had the lowest surface energy of 9 endings of 5 low-index faces that aren't polar, each in its smallest cell, at chemical potentials midway between those of the film's equilibria with its two neighbouring solids. In rev-vdW-DF2's tests of this slab with Cl, CO and an adatom, a finer k-mesh than the energies' moved an energy of adsorption by up to 0.03 eV (2.3%), a wider cell (where the site was the same) by 0.04 eV (2.8%), and more held layers by 0.11 eV (7.6%), where the percentages are of those energies' mean size.", "method": "Plane-wave PAW DFT in our DFT code. rev-vdW-DF2 made the structures and vibrations, from starts that learned potentials proposed, and r²SCAN+rVV10, optB88-vdW and RPBE are single points on those structures. optB88-vdW is close kin to rev-vdW-DF2, so their agreement shows little, and RPBE has no dispersion, so it binds large fragments too weakly. A star marks what is adsorbed. Each fragment is alone in its cell on a clean face, where a film that grows is crowded and rough. Energies are electronic, with no zero-point energy unless they say so. The slab is Al48Sc16, with its lowest 32 atoms held, in a cell of 1.16 nm² by 25 Å, with a dipole correction. Its k-mesh is 2×2 shifted for structures and 3×3 shifted for energies, which are extrapolated from a Gaussian smearing of 0.2 eV. Each energy had a search for lower electronic states. rev-vdW-DF2's also tested for a magnet, and the other methods have spin only where it found one. Wavenumbers are with the slab held still, so by the reduced mass the stretch of a bond to one of its atoms is too low, by up to about half where that atom is much the lighter. Reactants and products are each at their lowest found, and apart, from runs that aren't among those timed here. Atoms count as bonded within 1.22 times the sum of their covalent radii plus 0.1 Å, and hollows of different stacking aren't told apart.", "search": "The learned potential PET-MAD began 32 scans, and refined the lowest, which it also tried at 24 other places. Another learned potential climbed from 32 copies of the lowest tops. DFT tried 3 of the lowest paths, and a lower one may exist. Moves between sites and conformers are taken to be faster than the step. One calculator jumped between all these structures, which is the likely cause of any warning on its trajectory's energy.", "known_errors": ["Against 15 barriers of small molecules on Ru, Rh, Ir and NiAl, derived from measurements (three are those of functionals that match molecular beams, one of them RPBE), the mean absolute error was 0.41 eV (46% of the mean size) in rev-vdW-DF2, 0.50 (55%) in r²SCAN+rVV10, 0.35 (39%) in optB88-vdW and 0.16 (18%) in RPBE. On average rev-vdW-DF2 put the 7 from the gas 0.56 eV (77%) too low, the 5 splittings on the surface 0.29 eV (31%) too low and the 3 recombinations 0.28 eV (22%) too high. In rev-vdW-DF2, 29 differences between them of over 0.2 eV (0.87 on average) were 58% off, and 86% had the right sign. So rev-vdW-DF2 missed our pass mark (0.2 eV and 25%, with differences under 50% off and 85% right in sign). RPBE met it. Trends between faces are barely tested. No measured case had a halogen, a precursor or a large ligand, or was on Mo or a silicide.", "In all 26 whole reactions that were checked against tabulated enthalpies (of metal halides, carbonyls and RuO₄), all four methods put the way from the gaseous precursor to the film too far uphill, by a mean 1.6 to 1.9 eV a molecule (47% to 57% of the mean size). Their spread doesn't show this error, and how it's shared among the steps is unknown.", "A random 162 steps were searched again on PET-MAD alone, about three times as hard and from another seed. In rev-vdW-DF2 its top was over 0.1 eV lower (about 14% of a typical barrier) in 24, and that much higher in 11. Only 10 of the lower ones were converged saddles that lead to the products, and those were at most 0.5 eV lower.", "As a test of the program alone, VASP made r²SCAN+rVV10 single points on the same structures for 1099 steps of smaller fragments without spin. Its barriers differed from our DFT code's by a mean 0.004 eV (0.6% of their mean size), and by at most 0.03."], "outcome": "The top is a saddle that was converged on DFT's forces, with a negative curvature along its mode. DFT relaxations from its two sides gave the structures before and after it. Those could stop at 0.05 eV/Å, so either may be a shelf and no true minimum.", "top_above_the_reactants_eV": {"rev-vdW-DF2": 0.51, "r²SCAN+rVV10": 0.58, "optB88-vdW": 0.48, "RPBE": 0.27, "range": "0.31 eV, 67% of their mean size (0.10 eV without RPBE)"}, "reaction_energy_eV": {"rev-vdW-DF2": 0.09, "r²SCAN+rVV10": 0.01, "optB88-vdW": 0.12, "RPBE": 0.03, "range": "0.11 eV, of values near zero (0.11 eV without RPBE)", "signs": "too near zero to tell"}, "rates": {"about": "By transition-state theory, at kT/h over the highest in free energy of the top and the two sides, with no tunnelling, diffusion or count of equivalent paths. Where two fragments meet, a constant is per site, and is to be multiplied by both coverages. The adsorbate's atoms vibrate harmonically on a rigid slab, with imaginary modes and those under 50 cm⁻¹ raised to that, which understates the entropy of what is loosely bound.", "°C": [200, 300, 400], "forward": {"rev-vdW-DF2_zero_point_change_to_the_top_eV": 0.01, "rev-vdW-DF2_prefactor_over_the_top_at_300_°C_per_s": "1.5e+14", "log10_rate_constant_per_s": {"rev-vdW-DF2": [8.5, 9.5, 10.3], "r²SCAN+rVV10": [7.7, 8.9, 9.8], "optB88-vdW": [8.8, 9.8, 10.5], "RPBE": [11.0, 11.7, 12.1], "range": [3.3, 2.8, 2.3], "range_without_RPBE": [1.1, 0.9, 0.7]}}, "backward": {"rev-vdW-DF2_zero_point_change_to_the_top_eV": 0.0, "rev-vdW-DF2_prefactor_over_the_top_at_300_°C_per_s": "1.5e+14", "log10_rate_constant_per_s": {"rev-vdW-DF2": [9.5, 10.4, 11.0], "r²SCAN+rVV10": [8.0, 9.1, 9.9], "optB88-vdW": [10.2, 10.9, 11.5], "RPBE": [11.5, 12.1, 12.4], "range": [3.5, 3.0, 2.5], "range_without_RPBE": [2.2, 1.8, 1.6]}}}, "in_rev-vdW-DF2": {"apart": {"Sc(C2H4)I2*": "Sc to 3 Al and 1 Sc; C to 1 Sc; H to 1 Sc; C to 1 Al and 1 Sc; I to 1 Sc (×2)", "ScI2*": "Sc to 3 Al; I to 1 Sc (×2)", "C2H4*": "C to 1 Al and 1 Sc (×2); H to 1 Sc"}, "along_the_path": {"before": {"eV_against_the_top_on_the_structures_mesh": -0.11, "parting_Sc1–C5_Å": 2.65, "bonded": "Sc to 3 Al; I to 1 Sc (×2)"}, "top": {"eV_against_the_top_on_the_structures_mesh": 0.0, "parting_Sc1–C5_Å": 3.5, "bonded": "Sc to 3 Al; I to 1 Sc (×2)"}, "after": {"eV_against_the_top_on_the_structures_mesh": 0.0, "parting_Sc1–C5_Å": 3.89, "bonded": "Sc to 3 Al; C to 1 Sc (×2); I to 1 Sc (×2)"}}, "at_the_top": {"bonds_to_the_slab_Å": {"Sc1–Al(s)": [2.75, 2.87, 2.87], "I8–Sc(s)": [3.05], "I9–Sc(s)": [3.05]}, "own_bonds_Å": {"C2–H3": 1.09, "C2–H4": 1.09, "C2–C5": 1.36, "C5–H6": 1.09, "C5–H7": 1.09, "Sc1–I8": 2.8, "Sc1–I9": 2.81}, "bader_charge_e": -0.13, "bader_charges_e": {"Sc1": 1.37, "C2": -0.15, "H3": 0.05, "H4": 0.0, "C5": -0.15, "H6": 0.05, "H7": -0.0, "I8": -0.65, "I9": -0.65}, "work_function_eV": {"clean": 4.43, "with_it": 4.27}, "d_band_centre_of_the_bonded_atoms_when_clean_eV": 1.95, "largest_move_of_a_slab_atom_Å": 0.24, "wavenumbers_cm-1": "29i 22i 21 24 43 62 66 68 78 125 145 229 232 256 299 788 832 837 912 1179 1289 1431 1552 3006 3020 3093 3115", "structure_Å": "Sc1 0.00 0.00 2.04; C2 -0.69 -3.39 2.73; H3 -1.25 -4.33 2.68; H4 -1.31 -2.50 2.92; C5 0.66 -3.37 2.74; H6 1.25 -4.29 2.68; H7 1.25 -2.46 2.93; I8 2.43 1.02 3.00; I9 -2.45 0.98 3.00; Al(s) -0.01 1.52 -0.25; Al(s) 1.45 -1.09 -0.19; Al(s) -1.46 -1.08 -0.19; Sc(s) 2.85 1.43 0.00; Sc(s) -2.86 1.43 0.01"}}, "run_times": ["a search for a fragment's poses with the learned potential PET-MAD (73 atoms): 698 s on 16 vCPUs (Intel Xeon).", "a search for a step's saddles with the learned potential PET-MAD (73 atoms): 921 s on 16 vCPUs (AMD EPYC).", "rev-vdW-DF2 search for a saddle and its ends in our DFT code, with the learned potential PET-MAD choosing the steps, 2 runs (73 atoms): 121 to 1,058 s each on 16 vCPUs (AMD EPYC).", "rev-vdW-DF2 relaxation of a slab in our DFT code (64 atoms): 17 s on 16 vCPUs (AMD EPYC).", "rev-vdW-DF2 single point on a slab in our DFT code, with a search for lower electronic states, 3 runs (64 to 73 atoms): 14 to 348 s each on 16 vCPUs (AMD EPYC).", "r²SCAN+rVV10 single point on a slab in our DFT code, with a search for lower electronic states, 2 runs (64 to 73 atoms): 59 to 82 s each on 16 vCPUs (AMD EPYC).", "optB88-vdW single point on a slab in our DFT code, with a search for lower electronic states, 2 runs (64 to 73 atoms): 23 to 50 s each on 16 vCPUs (AMD EPYC).", "RPBE single point on a slab in our DFT code, with a search for lower electronic states, 2 runs (64 to 73 atoms): 12 to 28 s each on 16 vCPUs (AMD EPYC).", "searches for saddles and their ends with a learned potential, and not DFT (73 atoms): 31 s on one shared H100.", "rev-vdW-DF2 force constants of an adsorbate by finite differences in our DFT code, 2 runs (73 atoms): 196 to 320 s each on 16 vCPUs (AMD EPYC)."]}